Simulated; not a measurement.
{"formula": "Th3Pt", "space_group": "Cmcm", "property": "electric field gradients and quadrupole couplings", "method": {"name": "r²SCAN", "program": "dft", "known_error": "These runs use's own PAW data, which differ from the ground state's."}, "notes": ["The gradients are for atoms at rest. Vzz is the tensor's principal value of largest size. A coupling is the size of eQVzz/h, for the isotope's tabulated quadrupole moment Q (Stone, IAEA, INDC(NDS)-0833, 2021). A site's number counts its element's sites in the structure's order.", "Spin–orbit coupling is left out, which can move the gradients at and beside Th and Pt. In our tests it moved some heavy elements' by next to nothing, and Bi's in Bi₂Se₃ by over half."], "caution": "Some of these results are doubtful; see the notes after them.", "structure": {"cell": {"a": 3.769, "b": 11.984, "c": 10.227}, "sites": [["Th", "4c", 0, 0.0866, 0.25], ["Th", "8f", 0, 0.3647, 0.0499], ["Pt", "4c", 0, 0.7846, 0.25]], "relaxed_in": "r²SCAN", "starting_structure": "a calculated one from the Alexandria database"}, "values": {"sites": {"Th1": {"Vzz_1e21_V_per_m2": -29.3, "asymmetry": 0.9, "isotope": "229Th", "quadrupole_coupling_size_MHz": 2205, "highest_NQR_line_MHz": 593}, "Th2": {"Vzz_1e21_V_per_m2": 25.5, "asymmetry": 0.47, "isotope": "229Th", "quadrupole_coupling_size_MHz": 1921, "highest_NQR_line_MHz": 554}, "Pt": {"Vzz_1e21_V_per_m2": 29.5, "asymmetry": 0.28, "Vzz_axis": "along a"}}}, "ground_state": {"method": "r²SCAN", "program": "dft", "energy_above_hull_meV_per_atom": 8, "magnetic_order": "none"}, "notes_on_the_results": {"notes": ["By Löwdin's projections in the DFT code, Pt's d orbitals hold 8.80 electrons, and dxy + dx²−y² − (dxz + dyz)/2 − dz² is −0.02, with z along the axis of Vzz. These counts move charge from anions to cations, so they compare only between sites with like neighbours, and to about 0.03 electron. A positive imbalance makes Vzz more positive, but uneven p orbitals, which aren't counted, often outweigh it.", "The gradient at Pt is what is left of large parts that cancel.", "At Th1 and Th2, a coarser mesh of k-points may change the gradient by up to a quarter, or by 0.04 × 10²¹ V/m² where it is small.", "We haven't compared a gradient at Th1, Th2 and Pt with measurement, so the known error doesn't cover it.", "Where the asymmetry is near 1, Vzz's sign and axis say little."]}, "run_times": {"this_property": ["r²SCAN single point with electric field gradients (8 atoms, 1,800 k-points): 4.3 min on 4 vCPUs (Intel Xeon).", "r²SCAN single point with electric field gradients on a coarser k-mesh as a check (8 atoms, 864 k-points): 71 s on 4 vCPUs (Intel Xeon).", "r²SCAN single point (8 atoms, 432 k-points): 58 s on 4 vCPUs (Intel Xeon).", "Together these used 26 vCPU-minutes."]}}